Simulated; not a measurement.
{"material": "amorphous C₅₈H₄₂ at 1.821 g/cm³", "family": "covalent amorphous films", "design": {"base": "C", "second": "H", "second_percent": 42, "third": null, "third_percent": 0, "fourth": null, "fourth_percent": 0, "packing": 74}, "nominal_atomic_percent": {"C": 58.0, "H": 42.0}, "method": "Learned potentials (NEPs) cooled 6 melts of about 143 atoms (starting temperature 4000 K) at 8.8 to 35 K/ps, at the design's density. Of several coolings of each, the amorphous one of lowest energy was annealed by the learned potential PET-MAD. The amorphous ones were 5 from NEP89. r²SCAN+rVV10 then relaxed each glass's atoms at 0 K. Springs hindered gas molecules from forming while it was hot, and where there is Si they also hinder any O from bonding to C or H. The density is an input. So fast a quench leaves far more dangling bonds than a real film has, and the composition may really crystallise or unmix. VASP then calculated the cells in r²SCAN+rVV10 at one k-point, without spin. A cell counts as relaxed if no force is over 0.15 eV/Å. A learned potential proposes how the ions follow a strain or a field, and directions in which it slides are pinned. That can leave one cell's modulus a fifth too high. The moduli are Voigt's averages, an upper bound. Neighbours are counted within 0.4 Å of the sum of their covalent radii but not across four-membered rings, and their means are over the atoms other than hydrogen. The mean bond length averages each kind of bond's median, and leaves out bonds to hydrogen. The formation energy is from the elements' crystals and molecules, whose runs had their own cutoff and k-meshes, with no correction. The electrons' responses are plain r²SCAN's. The spectrum is of independent electrons on a finer mesh, with the empty bands raised by HSE06's shift. The index is at 633 nm, from ε∞ in a finite field, with that spectrum's dispersion. A defect's absorption can pull a cell's index below √ε∞.", "check_against_measurements": {"summary": "Against measurements on deposited films, at their measured densities, this method's mean error, and its root-mean-square error in a change, were: Young's modulus 15% high and 31% (9 cases, and 4 with no value); index 31% high and 76% (10 cases, and 7 with no value); dielectric constant κ 4% low and 23% (13 cases, and 1 with no value). Over amorphous materials of all sorts, they were 1% high and 2% for 50 bond lengths, and 1% high and 13% for 53 coordination numbers. The index did no better than predicting no change. No formation energy or thermal conductivity was compared.", "properties": {"Young's modulus": {"bar": "missed, with an error in a change of 31%, against a bar of 22% and 143% for predicting no change", "least_change_taken_as_resolved": "37%"}, "dielectric constant κ": {"bar": "missed, with an error in a change of 23%, against a bar of 15% and 40% for predicting no change", "least_change_taken_as_resolved": "27%"}, "mean bond length": {"bar": "missed, with an error in a change of 2.7% among films, against a bar of 2% and 22% for predicting no change", "least_change_taken_as_resolved": "4%"}, "mean coordination number": {"bar": "missed, with an error in a change of 13% (15% among films), against a bar of 10% and 69% for predicting no change", "least_change_taken_as_resolved": "17%"}}, "failed": {"refractive index": "an error in a change of 76%, against a bar of 3.5% and 18% for predicting no change"}}, "caution": "Some of these results are doubtful; see the notes after them.", "density_g_per_cm3": {"mean": 1.821, "standard_error": 0.0, "cells": 5}, "youngs_modulus_gpa": {"mean": 124.077, "standard_error": 5.781, "cells": 5}, "mean_coordination": {"mean": 3.382, "standard_error": 0.034, "cells": 5}, "mean_bond_length_angstrom": {"mean": 1.464, "standard_error": 0.011, "cells": 5}, "formation_energy_ev_per_atom": {"mean": 0.126, "standard_error": 0.013, "cells": 5}, "pressure_gpa": {"mean": 6.329, "standard_error": 0.42, "cells": 5}, "reuss_lower_bound_on_youngs_modulus_gpa": 99.036, "neighbours": {"C": {"C": {"number": 2.657, "median_distance_angstrom": 1.464}, "H": {"number": 0.725, "median_distance_angstrom": 1.089}}, "H": {"C": {"number": 1.0, "median_distance_angstrom": 1.089}}}, "notes_on_the_results": {"remarks": ["1 of the 6 melts ended with crystallites or stacked layers, and is left out.", "Cell 2 gave no response to a field. Its gap in r²SCAN is under 0.25 eV, which is too narrow for a finite field.", "Cell 3 gave no response to a field. Its gap in r²SCAN is under 0.25 eV, which is too narrow for a finite field.", "Cell 4 gave no response to a field. The electrons didn't reach self-consistency.", "The cells together hold free molecules, which a real film might lose: 1 C2H6, 1 CH4.", "HSE06's highest filled and lowest empty levels at Γ, which may be a defect's, lie 0.31, 0.43, 0.39 eV apart in the cells. It puts the six levels on each side of the gap 0.61 eV further apart, on average, than r²SCAN does."]}, "run_times": ["melt and quenches on learned NEPs in LAMMPS, and an anneal on PET-MAD-S 1.6, 6 runs (142 to 143 atoms): 5,370 to 9,064 s each on 4 vCPUs (AMD EPYC, Intel Xeon).", "r²SCAN+rVV10 relaxation in VASP, 5 runs (142 to 143 atoms): 400 to 888 s each on 16 vCPUs (AMD EPYC).", "a step, with no result, 3 runs: 49 to 3,468 s each on 16 vCPUs (AMD EPYC, Intel Xeon).", "r²SCAN+rVV10 elastic constants in VASP, 5 runs (142 to 143 atoms): 549 to 1,435 s each on 16 vCPUs (AMD EPYC, Intel Xeon).", "HSE06 levels in VASP, 3 runs (143 atoms): 138 to 571 s each on 16 vCPUs (AMD EPYC, Intel Xeon).", "r²SCAN optical spectrum in VASP, 3 runs (143 atoms): 264 to 379 s each on 16 vCPUs (AMD EPYC, Intel Xeon)."]}